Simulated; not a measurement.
{"series": "Dopants on 6.25% of the Al sites of GaAlAs₂ (6.8×10²⁰ cm⁻³)", "what_changes": "the dopant", "about": "These values are gathered from the members' own records, and the series may have further members that aren't given here. A pair of members is compared in the methods that have both. The methods disagree on it if two put it in opposite orders, each by more than any stated margin, and it's otherwise too close to tell if one is within that margin. Signs are counted likewise. A percentage is null where the mean size is within the margin. Agreement between methods doesn't show that they're right.", "quantities": [{"quantity": "free electrons for each dopant, with holes negative", "methods_and_checks": ["Plane-wave PAW calculations in VASP 6.6.1 (our patched build) of ordered supercells with the undoped lattice, on r²SCAN's structures (with rVV10 in a layered host), with no spin–orbit coupling. Our own script unfolds their bands onto the host's."], "members": [{"member": "Be", "HSE06": -1.0, "r²SCAN": -1.0, "TASK": -1.0, "LAK": -1.0}, {"member": "C", "note": "In r²SCAN, TASK and LAK it has a moment. In TASK and LAK other states lie between the host's edges, so the cell's own gap is narrower.", "r²SCAN": 0.0, "TASK": 0.0, "LAK": 0.0}, {"member": "Mg", "HSE06": -1.0, "r²SCAN": -1.0, "TASK": -1.0, "LAK": -1.0}, {"member": "Si", "HSE06": 1.0, "r²SCAN": 1.0, "TASK": 1.0, "LAK": 1.0}, {"member": "Zn", "HSE06": -1.0, "r²SCAN": -1.0, "TASK": -1.0, "LAK": -1.0}, {"member": "Cd", "HSE06": -1.0, "r²SCAN": -1.0, "TASK": -1.0, "LAK": -1.0}], "agreement": {"margin": 0.15, "all methods": {"on_each_member's_sign": {"agree": 5, "disagree": 0, "too_close_to_tell": 1}, "on_each_pair's_order": {"agree": 9, "disagree": 0, "too_close_to_tell": 6}}, "TASK against r²SCAN": {"on_each_member's_sign": {"agree": 5, "disagree": 0, "too_close_to_tell": 1}, "on_each_pair's_order": {"agree": 9, "disagree": 0, "too_close_to_tell": 6}, "mean_difference": 0.0, "mean_absolute_difference_as_percent_of_the_mean_size": 0.0, "mean_absolute_difference_in_changes_between_members_as_percent_of_their_mean_size": 0.0}, "LAK against r²SCAN": {"on_each_member's_sign": {"agree": 5, "disagree": 0, "too_close_to_tell": 1}, "on_each_pair's_order": {"agree": 9, "disagree": 0, "too_close_to_tell": 6}, "mean_difference": 0.0, "mean_absolute_difference_as_percent_of_the_mean_size": 0.0, "mean_absolute_difference_in_changes_between_members_as_percent_of_their_mean_size": 0.0}, "HSE06 against r²SCAN": {"on_each_member's_sign": {"agree": 5, "disagree": 0}, "on_each_pair's_order": {"agree": 4, "disagree": 0, "too_close_to_tell": 6}, "mean_difference": 0.0, "mean_absolute_difference_as_percent_of_the_mean_size": 0.0, "mean_absolute_difference_in_changes_between_members_as_percent_of_their_mean_size": 0.0}}}, {"quantity": "the change in the gap between the host's band edges, at the undoped lattice, in eV", "methods_and_checks": ["Plane-wave PAW calculations in VASP 6.6.1 (our patched build) of ordered supercells with the undoped lattice, on r²SCAN's structures (with rVV10 in a layered host), with no spin–orbit coupling. Our own script unfolds their bands onto the host's. None of these functionals has the carriers' dynamical screening, which narrows a real doped crystal's gap, and only the hybrid has part of their exchange. The gap's narrowing by carriers missed our check: for Si in β-Ga₂O₃ and Zn in GaAs, HSE06 gave only about 12% of that inferred from measurements, and the meta-GGAs about 5%. For 11 isovalent dopants in tetrahedral hosts and In₂O₃, HSE06's change of gap, with the lattice free, always had the measured sign, and a median error of 0.02 eV, or 18% (15 to 34% in the meta-GGAs). It missed our check on the differences between one host's dopants. The array's shape matters. For 147 dopants in two shapes of cell, scaled to one concentration, r²SCAN's change of gap differed by a median of 0.012 eV (28% of it), and for one in ten by over 0.04 eV, or more than its own size. The edges are the host's own, at Γ and at R, and each is the mean of any states that the dopant splits, at one k-point of the cell. Its own states, a split-off one or another valley may lie further into the gap."], "members": [{"member": "Be", "HSE06": -0.064, "r²SCAN": -0.034, "TASK": -0.04, "LAK": -0.041}, {"member": "C", "note": "In r²SCAN, TASK and LAK it has a moment. In TASK and LAK other states lie between the host's edges, so the cell's own gap is narrower.", "r²SCAN": -0.06, "TASK": -0.082, "LAK": -0.068}, {"member": "Mg", "HSE06": -0.056, "r²SCAN": -0.028, "TASK": -0.027, "LAK": -0.034}, {"member": "Si", "HSE06": -0.031, "r²SCAN": -0.016, "TASK": -0.034, "LAK": -0.024}, {"member": "Zn", "HSE06": -0.081, "r²SCAN": -0.054, "TASK": -0.061, "LAK": -0.065}, {"member": "Cd", "HSE06": -0.108, "r²SCAN": -0.081, "TASK": -0.09, "LAK": -0.098}], "agreement": {"margin": 0.01, "all methods": {"on_each_member's_sign": {"agree": 6, "disagree": 0}, "on_each_pair's_order": {"agree": 10, "disagree": 0, "too_close_to_tell": 5}}, "TASK against r²SCAN": {"on_each_member's_sign": {"agree": 6, "disagree": 0}, "on_each_pair's_order": {"agree": 10, "disagree": 0, "too_close_to_tell": 5}, "mean_difference": -0.0102, "mean_absolute_difference_as_percent_of_the_mean_size": 23.1, "mean_absolute_difference_in_changes_between_members_as_percent_of_their_mean_size": 34.7}, "LAK against r²SCAN": {"on_each_member's_sign": {"agree": 6, "disagree": 0}, "on_each_pair's_order": {"agree": 12, "disagree": 0, "too_close_to_tell": 3}, "mean_difference": -0.0095, "mean_absolute_difference_as_percent_of_the_mean_size": 20.9, "mean_absolute_difference_in_changes_between_members_as_percent_of_their_mean_size": 15.2}, "HSE06 against r²SCAN": {"on_each_member's_sign": {"agree": 5, "disagree": 0}, "on_each_pair's_order": {"agree": 9, "disagree": 0, "too_close_to_tell": 1}, "mean_difference": -0.0254, "mean_absolute_difference_as_percent_of_the_mean_size": 59.6, "mean_absolute_difference_in_changes_between_members_as_percent_of_their_mean_size": 19.9}}}, {"quantity": "the change in the gap once the lattice is free, in eV", "methods_and_checks": ["Plane-wave PAW calculations in VASP 6.6.1 (our patched build) of ordered supercells with the undoped lattice, on r²SCAN's structures (with rVV10 in a layered host), with no spin–orbit coupling. Our own script unfolds their bands onto the host's. None of these functionals has the carriers' dynamical screening, which narrows a real doped crystal's gap, and only the hybrid has part of their exchange. The gap's narrowing by carriers missed our check: for Si in β-Ga₂O₃ and Zn in GaAs, HSE06 gave only about 12% of that inferred from measurements, and the meta-GGAs about 5%. For 11 isovalent dopants in tetrahedral hosts and In₂O₃, HSE06's change of gap, with the lattice free, always had the measured sign, and a median error of 0.02 eV, or 18% (15 to 34% in the meta-GGAs). It missed our check on the differences between one host's dopants. The array's shape matters. For 147 dopants in two shapes of cell, scaled to one concentration, r²SCAN's change of gap differed by a median of 0.012 eV (28% of it), and for one in ten by over 0.04 eV, or more than its own size. The edges are the host's own, at Γ and at R, and each is the mean of any states that the dopant splits, at one k-point of the cell. Its own states, a split-off one or another valley may lie further into the gap. To that is added the undoped host's change of gap, in r²SCAN, under the strain that would free the doped cell."], "members": [{"member": "Be", "HSE06": -0.037, "r²SCAN": -0.007, "TASK": -0.014, "LAK": -0.015}, {"member": "C", "note": "In r²SCAN, TASK and LAK it has a moment. In TASK and LAK other states lie between the host's edges, so the cell's own gap is narrower.", "r²SCAN": -0.017, "TASK": -0.039, "LAK": -0.025}, {"member": "Mg", "HSE06": -0.073, "r²SCAN": -0.045, "TASK": -0.044, "LAK": -0.051}, {"member": "Si", "HSE06": -0.033, "r²SCAN": -0.018, "TASK": -0.036, "LAK": -0.026}, {"member": "Zn", "HSE06": -0.08, "r²SCAN": -0.053, "TASK": -0.06, "LAK": -0.064}, {"member": "Cd", "HSE06": -0.13, "r²SCAN": -0.104, "TASK": -0.113, "LAK": -0.121}], "agreement": {"margin": 0.01, "all methods": {"on_each_member's_sign": {"agree": 5, "disagree": 0, "too_close_to_tell": 1}, "on_each_pair's_order": {"agree": 9, "disagree": 0, "too_close_to_tell": 6}}, "TASK against r²SCAN": {"on_each_member's_sign": {"agree": 5, "disagree": 0, "too_close_to_tell": 1}, "on_each_pair's_order": {"agree": 10, "disagree": 0, "too_close_to_tell": 5}, "mean_difference": -0.0103, "mean_absolute_difference_as_percent_of_the_mean_size": 26.2, "mean_absolute_difference_in_changes_between_members_as_percent_of_their_mean_size": 24.2}, "LAK against r²SCAN": {"on_each_member's_sign": {"agree": 5, "disagree": 0, "too_close_to_tell": 1}, "on_each_pair's_order": {"agree": 12, "disagree": 0, "too_close_to_tell": 3}, "mean_difference": -0.00967, "mean_absolute_difference_as_percent_of_the_mean_size": 23.8, "mean_absolute_difference_in_changes_between_members_as_percent_of_their_mean_size": 10.3}, "HSE06 against r²SCAN": {"on_each_member's_sign": {"agree": 4, "disagree": 0, "too_close_to_tell": 1}, "on_each_pair's_order": {"agree": 8, "disagree": 0, "too_close_to_tell": 2}, "mean_difference": -0.0252, "mean_absolute_difference_as_percent_of_the_mean_size": 55.5, "mean_absolute_difference_in_changes_between_members_as_percent_of_their_mean_size": 14.0}}}, {"quantity": "the Fermi level's depth into the valence band, in eV", "methods_and_checks": ["Plane-wave PAW calculations in VASP 6.6.1 (our patched build) of ordered supercells with the undoped lattice, on r²SCAN's structures (with rVV10 in a layered host), with no spin–orbit coupling. Our own script unfolds their bands onto the host's. The rise of the absorption edge, or of the Fermi level over the valence edge, missed our check: for 10 donors in oxides and GaN, HSE06's was always above the measured one, by a median of 0.24 eV, or 82%, and the meta-GGAs' by 0.23 to 0.29 eV. It had the right order in 39 of the 41 pairs of one lab's samples that differ by over 0.05 eV. Between two shapes of cell, for 120 donors and acceptors in r²SCAN, the dopant's effect on the Fermi level differed by a median of 0.006 eV (2% of its depth), and for one in ten by over 0.04 eV (9%). Its effect on the mass differed by under 4% of the mass for nine in ten."], "members": [{"member": "Be", "HSE06": 0.202, "r²SCAN": 0.188, "TASK": 0.195, "LAK": 0.187}, {"member": "Mg", "HSE06": 0.188, "r²SCAN": 0.174, "TASK": 0.18, "LAK": 0.172}, {"member": "Zn", "HSE06": 0.193, "r²SCAN": 0.179, "TASK": 0.183, "LAK": 0.176}, {"member": "Cd", "HSE06": 0.177, "r²SCAN": 0.164, "TASK": 0.167, "LAK": 0.159}], "agreement": {"margin": 0.03, "all methods": {"on_each_member's_sign": {"agree": 4, "disagree": 0}, "on_each_pair's_order": {"agree": 0, "disagree": 0, "too_close_to_tell": 6}}, "r²SCAN against HSE06": {"on_each_member's_sign": {"agree": 4, "disagree": 0}, "on_each_pair's_order": {"agree": 0, "disagree": 0, "too_close_to_tell": 6}, "mean_difference": -0.0138, "mean_absolute_difference_as_percent_of_the_mean_size": 7.2, "mean_absolute_difference_in_changes_between_members_as_percent_of_their_mean_size": null}, "TASK against HSE06": {"on_each_member's_sign": {"agree": 4, "disagree": 0}, "on_each_pair's_order": {"agree": 0, "disagree": 0, "too_close_to_tell": 6}, "mean_difference": -0.00875, "mean_absolute_difference_as_percent_of_the_mean_size": 4.6, "mean_absolute_difference_in_changes_between_members_as_percent_of_their_mean_size": null}, "LAK against HSE06": {"on_each_member's_sign": {"agree": 4, "disagree": 0}, "on_each_pair's_order": {"agree": 0, "disagree": 0, "too_close_to_tell": 6}, "mean_difference": -0.0165, "mean_absolute_difference_as_percent_of_the_mean_size": 8.7, "mean_absolute_difference_in_changes_between_members_as_percent_of_their_mean_size": null}}}, {"quantity": "the holes' optical mass, in free electron masses", "methods_and_checks": ["Plane-wave PAW calculations in VASP 6.6.1 (our patched build) of ordered supercells with the undoped lattice, on r²SCAN's structures (with rVV10 in a layered host), with no spin–orbit coupling. Our own script unfolds their bands onto the host's. The masses missed our check against measured plasma energies: for 10 pairs of host and dopant, HSE06's median error was 32%, and the meta-GGAs' 19 to 34%. In HSE06, Mo in In₂O₃ got no mass, and counts as a miss. P in Ge was within 1%, Sn in In₂O₃ about 10% too light, C in GaAs 45% too heavy, and Nb in SrTiO₃ 65% too light. Two labs' masses for Al in ZnO themselves differ by a factor of 1.8. Between two shapes of cell, for 120 donors and acceptors in r²SCAN, the dopant's effect on the Fermi level differed by a median of 0.006 eV (2% of its depth), and for one in ten by over 0.04 eV (9%). Its effect on the mass differed by under 4% of the mass for nine in ten."], "members": [{"member": "Be", "HSE06": 0.463, "r²SCAN": 0.481, "TASK": 0.475, "LAK": 0.495}, {"member": "Mg", "HSE06": 0.478, "r²SCAN": 0.499, "TASK": 0.496, "LAK": 0.515}, {"member": "Zn", "HSE06": 0.465, "r²SCAN": 0.484, "TASK": 0.481, "LAK": 0.501}, {"member": "Cd", "HSE06": 0.484, "r²SCAN": 0.505, "TASK": 0.505, "LAK": 0.528}], "agreement": {"margin": 0.04, "all methods": {"on_each_member's_sign": {"agree": 4, "disagree": 0}, "on_each_pair's_order": {"agree": 0, "disagree": 0, "too_close_to_tell": 6}}, "r²SCAN against HSE06": {"on_each_member's_sign": {"agree": 4, "disagree": 0}, "on_each_pair's_order": {"agree": 0, "disagree": 0, "too_close_to_tell": 6}, "mean_difference": 0.0197, "mean_absolute_difference_as_percent_of_the_mean_size": 4.2, "mean_absolute_difference_in_changes_between_members_as_percent_of_their_mean_size": null}, "TASK against HSE06": {"on_each_member's_sign": {"agree": 4, "disagree": 0}, "on_each_pair's_order": {"agree": 0, "disagree": 0, "too_close_to_tell": 6}, "mean_difference": 0.0167, "mean_absolute_difference_as_percent_of_the_mean_size": 3.5, "mean_absolute_difference_in_changes_between_members_as_percent_of_their_mean_size": null}, "LAK against HSE06": {"on_each_member's_sign": {"agree": 4, "disagree": 0}, "on_each_pair's_order": {"agree": 0, "disagree": 0, "too_close_to_tell": 6}, "mean_difference": 0.0373, "mean_absolute_difference_as_percent_of_the_mean_size": 7.9, "mean_absolute_difference_in_changes_between_members_as_percent_of_their_mean_size": null}}}, {"quantity": "the holes' optical mass over that of the undoped host's rigid bands with as many, less one, in %", "methods_and_checks": ["Plane-wave PAW calculations in VASP 6.6.1 (our patched build) of ordered supercells with the undoped lattice, on r²SCAN's structures (with rVV10 in a layered host), with no spin–orbit coupling. Our own script unfolds their bands onto the host's. Between two shapes of cell, for 120 donors and acceptors in r²SCAN, the dopant's effect on the Fermi level differed by a median of 0.006 eV (2% of its depth), and for one in ten by over 0.04 eV (9%). Its effect on the mass differed by under 4% of the mass for nine in ten."], "members": [{"member": "Be", "HSE06": 0.0, "r²SCAN": 0.0, "TASK": 0.0, "LAK": 0.0}, {"member": "Mg", "HSE06": 3.0, "r²SCAN": 4.0, "TASK": 5.0, "LAK": 4.0}, {"member": "Zn", "HSE06": 0.0, "r²SCAN": 1.0, "TASK": 2.0, "LAK": 2.0}, {"member": "Cd", "HSE06": 4.0, "r²SCAN": 5.0, "TASK": 7.0, "LAK": 7.0}], "agreement": {"margin": 8.0, "all methods": {"on_each_member's_sign": {"agree": 0, "disagree": 0, "too_close_to_tell": 4}, "on_each_pair's_order": {"agree": 0, "disagree": 0, "too_close_to_tell": 6}}, "r²SCAN against HSE06": {"on_each_member's_sign": {"agree": 0, "disagree": 0, "too_close_to_tell": 4}, "on_each_pair's_order": {"agree": 0, "disagree": 0, "too_close_to_tell": 6}, "mean_difference": 0.75, "mean_absolute_difference_as_percent_of_the_mean_size": null, "mean_absolute_difference_in_changes_between_members_as_percent_of_their_mean_size": null}, "TASK against HSE06": {"on_each_member's_sign": {"agree": 0, "disagree": 0, "too_close_to_tell": 4}, "on_each_pair's_order": {"agree": 0, "disagree": 0, "too_close_to_tell": 6}, "mean_difference": 1.75, "mean_absolute_difference_as_percent_of_the_mean_size": null, "mean_absolute_difference_in_changes_between_members_as_percent_of_their_mean_size": null}, "LAK against HSE06": {"on_each_member's_sign": {"agree": 0, "disagree": 0, "too_close_to_tell": 4}, "on_each_pair's_order": {"agree": 0, "disagree": 0, "too_close_to_tell": 6}, "mean_difference": 1.5, "mean_absolute_difference_as_percent_of_the_mean_size": null, "mean_absolute_difference_in_changes_between_members_as_percent_of_their_mean_size": null}}}, {"quantity": "the lattice's mean linear strain over the dopants' density, in Å³", "methods_and_checks": [{"for": ["Be", "C", "Mg", "Zn", "Cd"], "about": "r²SCAN in VASP 6.6.1 (our patched build): the stress of an ordered supercell, relaxed at the undoped lattice, over the host's stiffness. Against measured lattices, for 17 dopants in Si, Ge, diamond, GaAs, GaSb and two oxides, the median error in the strain over the dopants' density was 0.25 Å³, or 9%, with every sign right, which passed our check. In those oxides, Nb's in SrTiO₃ was 1% too large, and Sn's in In₂O₃ 37% too small. It has no layered host."}, {"for": ["Si"], "about": "r²SCAN in VASP 6.6.1 (our patched build): the stress of an ordered supercell, relaxed at the undoped lattice, over the host's stiffness. Against measured lattices, for 17 dopants in Si, Ge, diamond, GaAs, GaSb and two oxides, the median error in the strain over the dopants' density was 0.25 Å³, or 9%, with every sign right, which passed our check. In those oxides, Nb's in SrTiO₃ was 1% too large, and Sn's in In₂O₃ 37% too small. It has no layered host. "}], "members": [{"member": "Be", "r²SCAN": -3.98}, {"member": "C", "note": "In r²SCAN, TASK and LAK it has a moment. In TASK and LAK other states lie between the host's edges, so the cell's own gap is narrower.", "r²SCAN": -6.44}, {"member": "Mg", "r²SCAN": 2.31}, {"member": "Si", "r²SCAN": 0.02}, {"member": "Zn", "r²SCAN": -0.36}, {"member": "Cd", "r²SCAN": 3.06}]}, {"quantity": "the scattering potential for holes, in eV Å³", "methods_and_checks": ["Plane-wave PAW calculations in VASP 6.6.1 (our patched build) of ordered supercells with the undoped lattice, on r²SCAN's structures (with rVV10 in a layered host), with no spin–orbit coupling. Our own script unfolds their bands onto the host's. The array folds host states near the valence edge onto each other, and the dopant's self-consistent potential mixes them. The scattering potential is the root-mean-square matrix element between those that first become nearly level, about 0.21 eV from the edge and 0.55 Å⁻¹ apart, times the cell's volume. Where a second band is nearly level at the same wavevector, the mean includes the element with it too, which may be zero by symmetry. In the Born approximation the rate of scattering between them goes as its square. It isn't a mobility, and says nothing of scattering between other states. It's left out where the dopant mixes them strongly with further levels. It hasn't been checked against measurements."], "members": [{"member": "Be", "HSE06": 12.0, "r²SCAN": 9.0, "TASK": 9.0, "LAK": 10.0}, {"member": "Mg", "r²SCAN": 2.0, "TASK": 2.0}, {"member": "Zn", "r²SCAN": 2.0}, {"member": "Cd", "HSE06": 4.0, "r²SCAN": 4.0, "TASK": 6.0, "LAK": 8.0}], "agreement": {"margin": 10.0, "all methods": {"on_each_member's_sign": {"agree": 0, "disagree": 0, "too_close_to_tell": 3}, "on_each_pair's_order": {"agree": 0, "disagree": 0, "too_close_to_tell": 3}}, "TASK against r²SCAN": {"on_each_member's_sign": {"agree": 0, "disagree": 0, "too_close_to_tell": 3}, "on_each_pair's_order": {"agree": 0, "disagree": 0, "too_close_to_tell": 3}, "mean_difference": 0.667, "mean_absolute_difference_as_percent_of_the_mean_size": null, "mean_absolute_difference_in_changes_between_members_as_percent_of_their_mean_size": null}, "HSE06 against r²SCAN": {"on_each_member's_sign": {"agree": 0, "disagree": 0, "too_close_to_tell": 2}, "on_each_pair's_order": {"agree": 0, "disagree": 0, "too_close_to_tell": 1}, "mean_difference": 1.5, "mean_absolute_difference_as_percent_of_the_mean_size": null, "mean_absolute_difference_in_changes_between_members_as_percent_of_their_mean_size": null}, "LAK against r²SCAN": {"on_each_member's_sign": {"agree": 0, "disagree": 0, "too_close_to_tell": 2}, "on_each_pair's_order": {"agree": 0, "disagree": 0, "too_close_to_tell": 1}, "mean_difference": 2.5, "mean_absolute_difference_as_percent_of_the_mean_size": null, "mean_absolute_difference_in_changes_between_members_as_percent_of_their_mean_size": null}}}]}